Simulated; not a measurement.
{"formula": "MgHf5Rh6", "space_group": "Immm", "property": "plasma frequency and Fermi velocity", "method": {"name": "r²SCAN", "program": "The DFT code and BoltzTraP2 26.3.1", "known_error": "In our tests on 28 metals, its plasma frequencies missed the measured ones by 13% in the median and were mostly too high, most of all in the magnets Fe and FeSn, at 1.7 and 2.6 times the measured."}, "notes": ["BoltzTraP2 interpolated the bands from 9786 irreducible k-points. The sums over the Fermi surface are at 300 K, without spin–orbit coupling. The plasma frequency is Drude's, unscreened. All electrons are taken to have one mean free path λ, which isn't calculated. Correlations that make electrons heavier are left out."], "structure": {"cell": {"a": 4.636, "b": 6.266, "c": 13.973}, "sites": [["Mg", "2a", 0, 0, 0], ["Hf", "2d", 0.5, 0, 0.5], ["Hf", "4i", 0, 0, 0.3345], ["Hf", "4j", 0.5, 0, 0.1613], ["Rh", "4h", 0, 0.2426, 0.5], ["Rh", "8l", 0, 0.2534, 0.1716]], "relaxed_in": "r²SCAN", "starting_structure": "a calculated one from the Alexandria database"}, "values": {"plasma_frequency_eV": 3.94, "rms_fermi_velocity_1e5_m_per_s": 4.1, "resistivity_times_mean_free_path_1e-16_ohm_m2": 14.0, "lowest_plasma_frequency_eV": 2.83, "highest_plasma_frequency_eV": 4.66, "resistivity_times_mean_free_path_along_best_axis_1e-16_ohm_m2": 10.5, "resistivity_times_mean_free_path_along_worst_axis_1e-16_ohm_m2": 23.4}, "ground_state": {"method": "r²SCAN", "program": "dft", "energy_above_hull_meV_per_atom": 41, "magnetic_order": "none"}, "notes_on_the_results": {"notes": ["The plasma frequency is 4.66 eV along a, 4.11 along c and 2.83 along b, with a root mean square of 3.94. On their own k-mesh, these sums have 0.60 states per eV and atom at the Fermi level.", "The resistivity times λ is 10.5 × 10⁻¹⁶ Ω m² along a, 13.3 along c and 23.4 along b, with a harmonic mean of 14.0."]}, "run_times": {"this_property": ["r²SCAN single point with band energies, 25 runs (12 atoms, 240 k-points): from 17 s (bands at 77 k-points) to 1.9 min (bands at 889 k-points) on 16 vCPUs, summing to 24 min.", "BoltzTraP2, band interpolation and Boltzmann transport, 4 runs (12 atoms, 10 bands): from 3 s (77 irreducible k-points) to 10 s (1,178 irreducible k-points) on 4 vCPUs (Intel Xeon), summing to 22 s.", "BoltzTraP2, band interpolation and Boltzmann transport, 2 runs (12 atoms, 10 bands): 51 s (3,306 irreducible k-points) and 4.9 min (9,786 irreducible k-points) on 32 vCPUs (AMD EPYC).", "Together these used 9.5 vCPU-hours."]}}